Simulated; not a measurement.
{"formula": "NaScIn2Br6", "space_group": "R3", "property": "orbital make-up of the electronic states", "method": {"name": "r²SCAN+rVV10, with Löwdin's projections of the states", "program": "our DFT code", "known_error": "In our tests on 61 crystals, our DFT code and VASP agreed within 0.05 eV on a centre and 1 point on a share nine times in ten, but another choice of orbitals often changes a share by 10 to 60% of itself, and typically moves a centre by 0.1 eV, or by 0.3 for an early metal's d and 0.7 for a metal's p."}, "notes": ["Our DFT code projects the states on free atoms' orbitals, made orthogonal by Löwdin's method, and our own script averages over energy, so counts and shares are approximate.", "A shell's centre is the mean energy of the middle 80% of its filled states, over all its element's atoms, and its marks are the means around their 10% and 90% points. Its count includes its share of the bonds, so a formally empty shell has one too.", "Energies are from the valence-band top, and states are counted down to −17 eV. A shell may have gaps between its marks, so its centre is a mean and needn't be a level. Weight in a distant band can pull a mark far out, and the centre too.", "The shares of the highest filled and the lowest empty state are means over any states that are degenerate with them. Those within 0.3 eV can differ, since a flatter band nearby can outweigh that state.", "The rest of the states lies in shells that aren't named, such as most elements' outer s, or in no orbital, as between the atoms. Most metals' empty p shells aren't projected on, so their neighbours' counts and shares take in part of that weight.", "The d shell of Sc is wide enough to take in part of the neighbours' states, so its weight in the filled states can be too high.", "These states are calculated without spin–orbit coupling, which would split Br 4p and In 5p.", "The remaining notes are on the crystal's structure and ground state.", "The gap of a halide in r²SCAN+rVV10 is typically 25 to 35% too narrow, by our tests."], "structure": {"cell": {"a": 7.705, "c": 18.065}, "sites": [["Na", "3a", 0, 0, 0], ["Sc", "3a", 0, 0, 0.4968], ["In", "3a", 0, 0, 0.2663], ["In", "3a", 0, 0, 0.7702], ["Br", "9b", 0.0149, 0.4327, 0.2429], ["Br", "9b", 0.0994, 0.7379, 0.076]], "relaxed_in": "r²SCAN+rVV10", "starting_structure": "a calculated one from the Alexandria database"}, "values": {"filled_shells": {"Sc 3d": {"electrons_per_atom": 1.5, "centre_eV": null, "lower_mark_eV": null, "upper_mark_eV": -1.4}, "In 5s": {"electrons_per_atom": 2.0, "centre_eV": -2.13, "lower_mark_eV": -4.1, "upper_mark_eV": -0.2}, "In 5p": {"electrons_per_atom": 0.8, "centre_eV": null, "lower_mark_eV": null, "upper_mark_eV": -1.4}, "Br 4p": {"electrons_per_atom": 5.4, "centre_eV": -2.22, "lower_mark_eV": -3.6, "upper_mark_eV": -1.0}}, "shares_within_0.3_eV_of_the_valence_band_top_percent": {"Br 4p": 54, "In 5s": 42, "Sc 3d": 1, "In 5p": 1, "the rest": 1}, "shares_within_0.3_eV_of_the_conduction_band_bottom_percent": {"Sc 3d": 85, "Br 4p": 8, "In 5p": 5, "the rest": 2}, "shares_of_the_highest_filled_state_percent": {"Br 4p": 55, "In 5s": 43, "In 5p": 1, "the rest": 1}, "shares_of_the_lowest_empty_state_percent": {"Sc 3d": 87, "In 5p": 7, "Br 4p": 3, "the rest": 2}}, "ground_state": {"method": "r²SCAN+rVV10", "program": "our DFT code", "energy_above_hull_meV_per_atom": 21, "magnetic_order": "none"}, "repeats": [{"of": "the analysis of the shells", "report": ["Where the record gives no value, any figure that this repeat has for it isn't a value either.", "Our own script projected VASP's r²SCAN+rVV10 states of our DFT code's structure on free atoms' orbitals, made orthogonal by Löwdin's method, so counts and shares are approximate.", "Filled states per atom, of the shells that this analysis covers, with their centre, and in brackets their mean energies around the 10% and the 90% mark: Sc 3d, 1.5 electrons at −2.88 eV (−9.54 to −1.38); In 5s, 2.0 electrons at −2.11 eV (−4.14 to −0.20); In 5p, 0.8 electrons at −4.03 eV (−14.43 to −1.40); Br 4p, 5.5 electrons at −2.22 eV (−3.65 to −1.01).", "Energies are from the valence-band top, and states are counted down to −17 eV. A shell may have gaps between its marks, and a little weight in a distant band can pull either one far out. The d shell of Sc is wide enough to take in part of its neighbours' states, so its count can be too high."]}, {"of": "the analysis of the band edges", "report": ["Where the record gives no value, any figure that this repeat has for it isn't a value either.", "Our own script projected VASP's r²SCAN+rVV10 states of our DFT code's structure on free atoms' orbitals, made orthogonal by Löwdin's method, so counts and shares are approximate.", "States within 0.3 eV of the valence-band top: 54% Br 4p, 42% In 5s, 1% Sc 3d and 1% In 5p. The highest filled state itself is 55% Br 4p, 43% In 5s and 1% In 5p.", "States within 0.3 eV of the conduction-band bottom: 85% Sc 3d, 8% Br 4p and 5% In 5p. The lowest empty state itself is 87% Sc 3d, 7% In 5p, 3% Br 4p and 3% in other orbitals.", "The analysis covers only Sc 3d, In 5s, In 5p and Br 4p, so any other shell, such as the s of Na and Sc, counts among the other orbitals, however large its part."]}], "notes_on_the_results": {"notes": ["Part of Sc 3d lies far down, among the s bands, which pull its lower mark down to −9.7 eV, and can pull its centre too, which comes out at −2.90 eV, so neither is given as a value.", "Part of In 5p lies far down, among the s bands, which pull its lower mark down to −14.4 eV, and can pull its centre too, which comes out at −4.13 eV, so neither is given as a value."]}, "run_times": {"this_property": ["Our DFT code, r²SCAN+rVV10 single point with density of states (10 atoms, 4×4×4 k-mesh, 9×9×9 k-mesh for the density of states): 33 s on 16 vCPUs (Intel Xeon)."]}}